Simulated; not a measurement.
{"formula": "Nb2OsB2", "space_group": "P4/mnc", "property": "vacancy", "of": {"defect": "Nb vacancy", "charge": 0}, "method": {"name": "r²SCAN supercell, relaxed in a fixed cell", "program": "dft", "known_error": "In 25 pure metals the vacancy's energy was 0.3 eV from the measured one on average and up to 1.1 eV off; no alloy or metallic compound was checked, and of magnetic compounds only two oxides, whose O vacancies were 0.3 and 0.9 eV too high."}, "notes": ["It is in a supercell of 80 atoms that repeats every 10.8 Å.", "In the compound the chemical potential of Nb is at most its element's, and wherever it is lower, the vacancy costs less by as much.", "The values leave out spin–orbit coupling."], "values": {"formation_energy_with_its_atom_put_in_its_element_eV": 3.43, "the_same_with_no_atom_moved_eV": 3.78, "element_as": "bcc Nb (space group Im-3m)", "change_of_net_moment_muB": 0.0}, "structure": {"cell": {"a": 5.899, "c": 6.864}, "sites": [["Nb", "8h", 0.1643, 0.3137, 0], ["Os", "4e", 0, 0, 0.2798], ["B", "8g", 0.114, 0.614, 0.25]], "relaxed_in": "r²SCAN", "starting_structure": "a calculated one from the Materials Project"}, "ground_state": {"method": "r²SCAN", "program": "dft", "energy_above_hull_meV_per_atom": 24, "magnetic_order": "none"}, "notes_on_the_results": {"notes": ["Relaxing moves the nearest atoms: 6 B by 0.04 Å inwards on average; 4 Os by 0.01 Å inwards.", "A learned potential (PET-OMat) gave DFT its first guess, and found no other low minimum by pushing the atoms around this vacancy."]}, "run_times": {"this_property": ["The learned potential PET-OMat, relaxations of a supercell with a vacancy (79 atoms, 1 defect position): 30 s on 16 vCPUs (AMD EPYC).", "r²SCAN relaxation in a fixed cell, 2 runs (16 k-points, 5 steps): 37 s (80 atoms) and 49 s (79 atoms) on 16 vCPUs (AMD EPYC).", "r²SCAN single point, 5 runs: from 10 s (20 atoms, 768 k-points) to 3.6 min (79 atoms, 192 k-points) on 16 vCPUs (AMD EPYC), summing to 6.3 min.", "r²SCAN single point (20 atoms, 64 k-points): 13 s on 4 vCPUs (AMD EPYC).", "Together these used 2.2 vCPU-hours.", "Its runs, timed or not, include those on the perfect crystal, but not any shared ones behind its element's energy."]}}